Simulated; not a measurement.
{"formula": "BaN2", "space_group": "C2/c", "property": "a calculation that gave no result", "of": {"calculation": "a metal's optical spectrum", "settings": {"wavelength": 633, "thickness": 10, "windows": true}}, "method": {"name": "a metal's optical spectrum, for the crystal as relaxed in r²SCAN", "program": "our DFT code"}, "notes": ["The remaining notes are on the crystal's structure and ground state.", "r²SCAN makes azides too stable beside N₂. So an azide can seem stable though the real one would release energy by giving off N₂."], "caution": "The crystal's structure or ground state is in some doubt; see the notes after the results.", "structure": {"cell": {"a": 7.162, "b": 4.405, "c": 7.321, "beta": 105.28}, "sites": [["Ba", "4e", 0, 0.1987, 0.25], ["N", "8f", 0.2034, 0.3553, 0.9547]], "relaxed_in": "r²SCAN", "starting_structure": "a measured one from the Crystallography Open Database"}, "ground_state": {"method": "r²SCAN", "program": "our DFT code", "energy_above_hull_meV_per_atom": 0, "magnetic_order": "antiferromagnetic"}, "notes_on_the_results": {"notes": ["It was stopped before it finished.", "The remaining notes are on the crystal's structure and ground state.", "An estimate puts this formula's other structure higher. It rests on a stored DFT result in VASP's r²SCAN, shifted by a fit to the scale of our DFT code's r²SCAN. Only the shift depends on a structure that a learned potential relaxed.", "Only some starts reach its moments, and DFT often gives such a metal moments that the real one lacks, so this one's may not be real.", "In its magnetic order, a distortion strains the crystal by up to 0.3%, which is averaged out in the structure that is given."]}, "run_times": {"this_calculation": ["Our DFT code, r²SCAN single point with independent-particle optics, unfinished (12 atoms, 432 k-points, 85 empty bands, spin-polarised): 5.0 h on 16 vCPUs (Intel Xeon)."]}}